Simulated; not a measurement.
{"formula": "C16H12N2O2", "space_group": "P-1", "property": "phonon spectrum", "method": {"name": "harmonic phonons by finite displacements in r²SCAN+rVV10", "program": "The DFT code for the forces and phonopy 4.13 for the interpolation, with our own scripts for the force constants and sums", "known_error": "In our tests of r²SCAN on insulators without moments, the highest optical frequency at Γ, without any longitudinal shift, was typically 1.3% from the measured one (91 crystals) and the entropy at 298 K 1.2% (62), with nine in ten within about 6 and 4%, but one soft polar mode was 30% too low."}, "notes": ["The force constants are from frozen waves at 8 distinct wavevectors, on a superlattice that is at least 11 Å across.", "The LO–TO splitting is from Born charges and ε∞ found by perturbation theory with r²SCAN.", "The sums over the modes are given whether or not the crystal survives to each temperature, and leave out anharmonicity and thermal expansion.", "The low modes, which move whole molecules or free atoms against one another, weren't tested against measurement.", "An instability between the calculated wavevectors could be missed, as could a weak one to a uniform strain.", "The Debye temperature is that of a Debye spectrum with the same mean frequency, and can lie far from the usual one, which rests on the sound waves.", "The dispersion's lines are in the reciprocal axes of the conventional cell, and run from Γ up to the wave that doubles the primitive cell. A point with * is interpolated, which is least sure for the lowest branches, and can make a real mode imaginary. At ζ = 0 the longitudinal modes have their shift for that direction. Only the lowest and the highest modes are listed, and … stands for the rest.", "Wavevectors q are in the reciprocal axes of the conventional cell.", "The remaining notes are on the crystal's structure and ground state.", "In a crystal of molecules, the gap in r²SCAN+rVV10 was typically 35 to 45% narrower than by G₀W₀ in our tests."], "caution": "Some of these results are doubtful; see the notes after them.", "values": {"has_imaginary_modes": false, "highest_frequency_cm-1": 3227, "optical_frequencies_at_gamma_cm-1": [76, 88, 98, 118, 120, 126, 135, 155, 166, 200, 210, 223, 259, 322, 369, 384, 409, 437, 458, 505, 523, 539, 539, 546, 577, 582, 609, 618, 647, 672, 743, 749, 761, 763, 774, 776, 847, 858, 873, 878, 887, 890, 943, 957, 985, 1005, 1016, 1018, 1019, 1025, 1041, 1049, 1050, 1133, 1138, 1141, 1144, 1154, 1194, 1233, 1239, 1261, 1275, 1297, 1306, 1336, 1368, 1410, 1410, 1445, 1480, 1485, 1527, 1555, 1562, 1600, 1611, 1620, 1638, 1676, 1683, 3148, 3150, 3166, 3167, 3168, 3169, 3186, 3187, 3206, 3211, 3225, 3227], "frequencies_at_zone_boundary_cm-1": {"q = (0, 0, 1/2)": [39, 50, 57, 57, 74, 89, 118, 118, 130, 144, 154, 169, 195, 205, 222, 263, 322, 368, 384, 410, 437, 461, 504, 519, 540, 542, 548, 577, 586, 609, 617, 647, 672, 743, 750, 760, 770, 772, 776, 847, 858, 872, 879, 884, 896, 942, 958, 985, 1005, 1017, 1018, 1019, 1025, 1042, 1049, 1049, 1133, 1137, 1141, 1144, 1154, 1195, 1233, 1238, 1262, 1276, 1303, 1303, 1336, 1369, 1410, 1410, 1445, 1480, 1485, 1531, 1557, 1562, 1601, 1610, 1620, 1639, 1675, 1684, 3148, 3152, 3167, 3167, 3167, 3169, 3186, 3187, 3206, 3210, 3226, 3226], "q = (1/2, 0, 1/2)": [42, 56, 71, 72, 81, 90, 107, 111, 122, 137, 147, 169, 193, 209, 216, 261, 326, 372, 382, 412, 427, 456, 504, 521, 536, 538, 547, 582, 585, 616, 619, 650, 672, 746, 754, 764, 770, 774, 776, 845, 846, 872, 876, 885, 891, 939, 954, 994, 996, 1017, 1018, 1026, 1027, 1042, 1050, 1051, 1137, 1140, 1140, 1146, 1152, 1194, 1231, 1239, 1262, 1273, 1296, 1304, 1336, 1369, 1407, 1414, 1444, 1480, 1483, 1528, 1563, 1568, 1604, 1616, 1619, 1639, 1680, 1683, 3148, 3150, 3166, 3168, 3168, 3170, 3187, 3187, 3206, 3210, 3226, 3226], "q = (0, 1/2, 1/2)": [44, 53, 78, 83, 89, 93, 104, 110, 123, 136, 147, 163, 206, 213, 217, 260, 328, 364, 389, 408, 437, 459, 502, 526, 539, 541, 549, 578, 582, 610, 618, 647, 669, 739, 750, 761, 769, 774, 778, 846, 858, 873, 878, 884, 894, 942, 958, 983, 1005, 1017, 1019, 1021, 1023, 1041, 1048, 1049, 1133, 1140, 1145, 1145, 1161, 1197, 1233, 1241, 1258, 1272, 1295, 1310, 1336, 1369, 1408, 1411, 1445, 1482, 1485, 1527, 1548, 1560, 1604, 1613, 1620, 1641, 1680, 1700, 3148, 3151, 3167, 3167, 3168, 3169, 3186, 3187, 3206, 3210, 3226, 3227], "q = (1/2, 0, 0)": [47, 56, 71, 86, 98, 99, 104, 108, 116, 128, 143, 162, 192, 207, 220, 262, 324, 375, 380, 413, 427, 456, 504, 522, 538, 539, 542, 580, 587, 615, 617, 650, 674, 744, 754, 765, 767, 774, 780, 844, 848, 871, 876, 887, 889, 938, 956, 993, 996, 1016, 1018, 1024, 1027, 1043, 1050, 1050, 1136, 1137, 1142, 1146, 1152, 1195, 1232, 1239, 1262, 1272, 1297, 1303, 1336, 1370, 1408, 1412, 1444, 1480, 1483, 1527, 1564, 1566, 1607, 1611, 1619, 1641, 1682, 1682, 3148, 3150, 3167, 3167, 3168, 3170, 3186, 3187, 3206, 3211, 3226, 3227], "q = (1/2, 1/2, 0)": [52, 68, 74, 83, 85, 97, 108, 114, 119, 142, 145, 151, 195, 211, 211, 260, 332, 361, 386, 412, 427, 462, 498, 531, 537, 538, 544, 581, 582, 615, 618, 651, 671, 747, 753, 764, 769, 773, 773, 846, 849, 868, 879, 883, 888, 938, 957, 994, 995, 1017, 1020, 1026, 1026, 1040, 1049, 1052, 1135, 1141, 1144, 1153, 1154, 1193, 1231, 1241, 1260, 1270, 1295, 1305, 1338, 1371, 1409, 1410, 1444, 1480, 1482, 1527, 1557, 1564, 1606, 1619, 1619, 1638, 1690, 1696, 3148, 3150, 3167, 3167, 3168, 3170, 3186, 3187, 3206, 3210, 3226, 3226], "q = (1/2, 1/2, 1/2)": [56, 63, 81, 83, 90, 96, 104, 118, 121, 134, 147, 153, 188, 211, 213, 264, 332, 363, 384, 413, 427, 460, 499, 527, 537, 542, 542, 580, 587, 613, 616, 651, 675, 747, 755, 762, 766, 774, 778, 847, 848, 873, 879, 883, 883, 938, 957, 993, 996, 1018, 1018, 1025, 1025, 1042, 1048, 1053, 1135, 1141, 1144, 1153, 1153, 1193, 1231, 1242, 1261, 1270, 1296, 1305, 1337, 1371, 1407, 1413, 1443, 1480, 1482, 1527, 1558, 1564, 1608, 1614, 1619, 1640, 1691, 1695, 3148, 3150, 3166, 3168, 3168, 3170, 3186, 3187, 3206, 3210, 3226, 3227], "q = (0, 1/2, 0)": [59, 60, 63, 72, 79, 88, 110, 124, 130, 140, 142, 156, 200, 211, 223, 260, 327, 361, 391, 409, 437, 463, 500, 526, 537, 543, 547, 578, 585, 609, 614, 647, 675, 742, 745, 761, 768, 772, 776, 848, 858, 871, 876, 890, 893, 942, 958, 983, 1005, 1017, 1018, 1020, 1024, 1042, 1048, 1050, 1133, 1141, 1143, 1146, 1162, 1196, 1233, 1239, 1259, 1270, 1299, 1306, 1336, 1369, 1409, 1410, 1444, 1482, 1485, 1529, 1550, 1558, 1603, 1613, 1620, 1641, 1678, 1704, 3148, 3150, 3166, 3168, 3168, 3169, 3186, 3187, 3206, 3210, 3226, 3226]}, "dispersion_cm-1": {"(ζ, 0, 0)": {"ζ = 0": [0, 0, 0, 76, 92, 98, 118, 123, 127, 135, 155, 166, 200, 210, 223, 260, 322, "…", 3187, 3206, 3211, 3225, 3227], "ζ = 1/4*": [23, 43, 54, 72, 91, 103, 108, 117, 124, 133, 150, 163, 196, 209, 221, "…", 3187, 3206, 3211, 3225, 3227], "ζ = 1/2": [47, 56, 71, 86, 98, 99, 104, 108, 116, 128, 143, 162, 192, 207, 220, "…", 3187, 3206, 3211, 3226, 3227]}, "(0, ζ, 0)": {"ζ = 0": [0, 0, 0, 76, 90, 98, 118, 120, 126, 135, 155, 166, 200, 210, 223, 259, 323, "…", 3187, 3206, 3211, 3225, 3227], "ζ = 1/4*": [30, 38, 54, 75, 90, 95, 116, 121, 134, 135, 143, 163, 198, 212, 219, "…", 3187, 3206, 3211, 3226, 3226], "ζ = 1/2": [59, 60, 63, 72, 79, 88, 110, 124, 130, 140, 142, 156, 200, 211, 223, "…", 3187, 3206, 3210, 3226, 3226]}, "(0, 0, ζ)": {"ζ = 0": [0, 0, 0, 76, 88, 98, 118, 124, 128, 135, 155, 166, 201, 210, 223, 260, 323, "…", 3187, 3206, 3211, 3225, 3227], "ζ = 1/4*": [24, 29, 39, 71, 85, 89, 114, 124, 132, 139, 155, 167, 197, 209, 221, "…", 3187, 3206, 3211, 3226, 3226], "ζ = 1/2": [39, 50, 57, 57, 74, 89, 118, 118, 129, 144, 154, 169, 195, 205, 222, 263, "…", 3187, 3206, 3210, 3226, 3226]}}, "density_of_states": {"bin_width_cm-1": 200, "percent_of_modes": [13, 6, 10, 10, 10, 14, 8, 8, 6, 0, 0, 0, 0, 0, 0, 8, 4]}, "mean_frequency_cm-1": 1135, "mean_frequency_by_element_cm-1": {"C": 864, "H": 1660, "O": 478, "N": 805}, "debye_temperature_of_the_mean_frequency_K": 2176, "widest_gap_cm-1": 1438, "branch_groups": [{"branches": 12, "range_cm-1": [0, 169], "kinetic_energy_percent": {"C": 67, "O": 18}}, {"branches": 3, "range_cm-1": [187, 223], "kinetic_energy_percent": {"C": 63, "O": 20, "H": 11}}, {"branches": 1, "range_cm-1": [259, 264], "kinetic_energy_percent": {"C": 56, "O": 21, "N": 15}}, {"branches": 1, "range_cm-1": [322, 332], "kinetic_energy_percent": {"C": 66, "O": 16, "H": 12}}, {"branches": 2, "range_cm-1": [361, 391], "kinetic_energy_percent": {"C": 77, "H": 14}}, {"branches": 1, "range_cm-1": [408, 413], "kinetic_energy_percent": {"C": 60, "O": 31}}, {"branches": 1, "range_cm-1": [427, 437], "kinetic_energy_percent": {"C": 74, "H": 25}}, {"branches": 1, "range_cm-1": [456, 463], "kinetic_energy_percent": {"N": 42, "C": 39, "H": 14}}, {"branches": 1, "range_cm-1": [498, 505], "kinetic_energy_percent": {"C": 43, "N": 36, "H": 18}}, {"branches": 4, "range_cm-1": [519, 549], "kinetic_energy_percent": {"C": 60, "H": 20, "O": 14}}, {"branches": 2, "range_cm-1": [577, 588], "kinetic_energy_percent": {"C": 67, "O": 20}}, {"branches": 2, "range_cm-1": [608, 619], "kinetic_energy_percent": {"C": 76, "H": 14}}, {"branches": 1, "range_cm-1": [647, 651], "kinetic_energy_percent": {"C": 89}}, {"branches": 1, "range_cm-1": [669, 676], "kinetic_energy_percent": {"C": 77, "H": 10}}, {"branches": 6, "range_cm-1": [739, 780], "kinetic_energy_percent": {"C": 58, "H": 34}}, {"branches": 2, "range_cm-1": [844, 858], "kinetic_energy_percent": {"H": 49, "C": 37}}, {"branches": 4, "range_cm-1": [868, 896], "kinetic_energy_percent": {"H": 49, "C": 42}}, {"branches": 1, "range_cm-1": [938, 943], "kinetic_energy_percent": {"H": 73, "C": 26}}, {"branches": 1, "range_cm-1": [954, 958], "kinetic_energy_percent": {"H": 76, "C": 23}}, {"branches": 2, "range_cm-1": [983, 1005], "kinetic_energy_percent": {"H": 73, "C": 27}}, {"branches": 4, "range_cm-1": [1015, 1028], "kinetic_energy_percent": {"C": 48, "H": 43}}, {"branches": 3, "range_cm-1": [1040, 1053], "kinetic_energy_percent": {"C": 56, "H": 37}}, {"branches": 5, "range_cm-1": [1133, 1162], "kinetic_energy_percent": {"H": 66, "C": 27}}, {"branches": 1, "range_cm-1": [1193, 1197], "kinetic_energy_percent": {"H": 88, "C": 11}}, {"branches": 2, "range_cm-1": [1231, 1242], "kinetic_energy_percent": {"C": 51, "H": 44}}, {"branches": 1, "range_cm-1": [1258, 1264], "kinetic_energy_percent": {"C": 43, "H": 29, "N": 27}}, {"branches": 1, "range_cm-1": [1270, 1276], "kinetic_energy_percent": {"C": 52, "N": 28, "H": 20}}, {"branches": 2, "range_cm-1": [1295, 1310], "kinetic_energy_percent": {"H": 48, "N": 31, "C": 19}}, {"branches": 1, "range_cm-1": [1336, 1338], "kinetic_energy_percent": {"H": 71, "C": 22}}, {"branches": 1, "range_cm-1": [1368, 1371], "kinetic_energy_percent": {"C": 92}}, {"branches": 2, "range_cm-1": [1407, 1414], "kinetic_energy_percent": {"H": 50, "C": 39}}, {"branches": 1, "range_cm-1": [1443, 1446], "kinetic_energy_percent": {"C": 70, "H": 26}}, {"branches": 2, "range_cm-1": [1480, 1485], "kinetic_energy_percent": {"C": 51, "H": 43}}, {"branches": 1, "range_cm-1": [1527, 1533], "kinetic_energy_percent": {"C": 63, "H": 35}}, {"branches": 2, "range_cm-1": [1548, 1568], "kinetic_energy_percent": {"C": 89}}, {"branches": 3, "range_cm-1": [1600, 1624], "kinetic_energy_percent": {"C": 81, "O": 10}}, {"branches": 1, "range_cm-1": [1638, 1641], "kinetic_energy_percent": {"C": 88}}, {"branches": 2, "range_cm-1": [1675, 1710], "kinetic_energy_percent": {"C": 79}}, {"branches": 2, "range_cm-1": [3148, 3152], "kinetic_energy_percent": {"H": 92}}, {"branches": 4, "range_cm-1": [3166, 3170], "kinetic_energy_percent": {"H": 92}}, {"branches": 2, "range_cm-1": [3186, 3187], "kinetic_energy_percent": {"H": 92}}, {"branches": 2, "range_cm-1": [3206, 3211], "kinetic_energy_percent": {"H": 92}}, {"branches": 2, "range_cm-1": [3225, 3227], "kinetic_energy_percent": {"H": 91}}], "zero_point_energy_meV_per_atom": 211.0, "vibrational_free_energy_meV_per_atom": {"50 K": 211, "100 K": 210, "200 K": 205, "298 K": 198, "600 K": 157, "1000 K": 67}, "vibrational_entropy_J_per_K_mol_atoms": {"50 K": 1.0, "100 K": 2.8, "200 K": 5.8, "298 K": 8.7, "600 K": 17.1, "1000 K": 26.0}, "isochoric_heat_capacity_J_per_K_mol_atoms": {"50 K": 1.7, "100 K": 3.3, "200 K": 5.9, "298 K": 8.7, "600 K": 15.3, "1000 K": 19.5}, "isochoric_specific_heat_at_298_K_J_per_g_K": 1.05, "mean_on_site_force_constant_N_per_m": {"C": 800, "H": 229, "O": 428, "N": 711}, "rms_displacement_along_one_axis_at_298_K_Å": {"C": 0.16, "H": 0.221, "O": 0.182, "N": 0.146}, "rms_displacement_along_one_axis_at_0_K_Å": {"C": 0.067, "H": 0.138, "O": 0.077, "N": 0.061}, "rms_displacement_by_axis_at_298_K_Å": {"C": {"a": 0.169, "b": 0.158, "c": 0.159}, "H": {"a": 0.221, "b": 0.214, "c": 0.23}, "O": {"a": 0.166, "b": 0.174, "c": 0.174}, "N": {"a": 0.154, "b": 0.145, "c": 0.14}}}, "structure": {"cell": {"a": 5.742, "b": 6.592, "c": 8.651, "alpha": 77.88, "beta": 71.02, "gamma": 66.77}, "sites": [["C", "2i", 0.0016, 0.454, 0.209], ["C", "2i", 0.0577, 0.8052, 0.1015], ["C", "2i", 0.0547, 0.2561, 0.302], ["C", "2i", 0.2037, 0.0631, 0.8894], ["C", "2i", 0.2263, 0.2077, 0.4008], ["C", "2i", 0.2613, 0.8677, 0.9916], ["C", "2i", 0.2818, 0.5663, 0.307], ["C", "2i", 0.3347, 0.357, 0.404], ["H", "2i", 0.0328, 0.86, 0.7022], ["H", "2i", 0.1329, 0.4941, 0.8666], ["H", "2i", 0.27, 0.0499, 0.4752], ["H", "2i", 0.3614, 0.1132, 0.8036], ["H", "2i", 0.4645, 0.765, 0.9851], ["H", "2i", 0.4591, 0.3281, 0.4836], ["O", "2i", 0.3655, 0.7125, 0.3079], ["N", "2i", 0.1164, 0.602, 0.2055]], "relaxed_in": "r²SCAN+rVV10", "starting_structure": "a measured one from the Crystallography Open Database"}, "ground_state": {"method": "r²SCAN+rVV10", "program": "dft", "energy_above_hull_meV_per_atom": 214, "magnetic_order": "none"}, "notes_on_the_results": {"notes": ["The optical frequencies at Γ are without the shift of the longitudinal modes, which takes none above the highest.", "The zone's boundary is listed only where a wave doubles the cell. The softest mode there has 75% of its kinetic energy on C and 11% on N, and moves the atoms mostly along b.", "The displacements are rough, since they rest on long waves that slide layers, chains or molecules past one another.", "The remaining notes are on the crystal's structure and ground state.", "Its volume ends 7% smaller than in the measured structure from which it began. The calculation leaves out thermal and zero-point expansion."]}, "run_times": {"this_property": ["r²SCAN+rVV10 single point, 433 runs: from 8 s (32 atoms, 96 k-points) to 51 s (64 atoms, 48 k-points) on 16 vCPUs, summing to 3.2 h.", "r²SCAN DFPT permittivity and Born charges with their ground state (32 atoms, 60 k-points, further k-points of its own for the field's response): 19 s on 16 vCPUs (Intel Xeon).", "phonopy, phonon spectrum and thermal properties from given force constants (32 atoms): 20 s on 4 vCPUs (AMD EPYC).", "phonopy, phonon density of states from given force constants (32 atoms): 8 s on 4 vCPUs (AMD EPYC).", "phonopy, phonon dispersion from given force constants (32 atoms): 2 s on 4 vCPUs (AMD EPYC).", "Together these used 52 vCPU-hours."]}}